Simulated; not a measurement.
{"formula": "U3CrSb5", "space_group": "P6_3/mcm", "property": "plasma frequency and Fermi velocity", "method": {"name": "r²SCAN", "program": "The DFT code and BoltzTraP2 26.3.1", "known_error": "In our tests on 28 metals, its plasma frequencies missed the measured ones by 13% in the median and were mostly too high, most of all in the magnets Fe and FeSn, at 1.7 and 2.6 times the measured."}, "notes": ["BoltzTraP2 interpolated the bands from 112 irreducible k-points. The sums over the Fermi surface are at 300 K, without spin–orbit coupling. The plasma frequency is Drude's, unscreened. All electrons are taken to have one mean free path λ, which isn't calculated. Correlations that make electrons heavier are left out.", "In reality an actinide's 5f bands are much changed by spin–orbit coupling and by correlation, which are left out, so these figures are only a rough guide wherever those bands reach the Fermi level.", "These are the figures of the magnetic order that is given, and can change much with that order.", "The remaining notes are on the crystal's structure and ground state.", "A partly filled 5f shell has several states in r²SCAN, and a calculation can end in one that is up to 0.1 eV per atom above the lowest, with another gap and another ranking of the magnetic orders. In our tests, r²SCAN's volumes for metals with moments on uranium ran from 4% too small to 7% too large.", "DFT can miss strong correlation in the 5f bands of uranium, so the real states at the Fermi level may be quite different.", "r²SCAN can give a metal moments that are too large, or that the real one lacks, and can choose the wrong order."], "caution": "The crystal's structure or ground state is in some doubt; see the notes after the results.", "structure": {"cell": {"a": 9.258, "c": 6.199}, "sites": [["U", "6g", 0.3867, 0, 0.25], ["Cr", "2b", 0, 0, 0], ["Sb", "4d", "1/3", "2/3", 0], ["Sb", "6g", 0.7431, 0, 0.25]], "relaxed_in": "r²SCAN", "starting_structure": "a calculated one from the Materials Project"}, "values": {"plasma_frequency_eV": 2.8, "rms_fermi_velocity_1e5_m_per_s": 3.28, "resistivity_times_mean_free_path_1e-16_ohm_m2": 30.7, "lowest_plasma_frequency_eV": 1.98, "highest_plasma_frequency_eV": 3.97, "resistivity_times_mean_free_path_along_best_axis_1e-16_ohm_m2": 19.7, "resistivity_times_mean_free_path_along_worst_axis_1e-16_ohm_m2": 42.5, "spin_polarisation_of_current_percent": -63}, "ground_state": {"method": "r²SCAN", "program": "dft", "energy_above_hull_meV_per_atom": 0, "magnetic_order": "ferromagnetic"}, "notes_on_the_results": {"notes": ["The plasma frequency is 1.98 eV in the ab plane and 3.97 along c, with a root mean square of 2.80.", "The resistivity times λ is 42.5 × 10⁻¹⁶ Ω m² in the ab plane and 19.7 along c, with a harmonic mean of 30.7.", "The mean plasma frequency is 1.21 eV for the majority spin and 2.53 eV for the minority spin, which add in squares. In these sums the two spins have 0.61 and 0.11 states per eV and atom, with root-mean-square velocities of 1.54 and 7.63 × 10⁵ m/s. With one relaxation time, the current's spin polarisation is 63%, in favour of the minority spin.", "The remaining notes are on the crystal's structure and ground state.", "The ground state's moments on uranium are the spins alone, without the orbital moments that spin–orbit coupling brings. The real moments on uranium, and their order, may be quite different, and in many such metals they vanish."]}, "run_times": {"this_property": ["r²SCAN single point with band energies, 5 runs (18 atoms, 216 k-points, spin-polarised): from 48 s (bands at 25 k-points) to 2.8 min (bands at 320 k-points) on 16 vCPUs (AMD EPYC), summing to 8.3 min.", "BoltzTraP2, band interpolation and Boltzmann transport, 3 runs (18 atoms): from 10 s (21 bands, 25 irreducible k-points) to 14 s (22 bands, 48 irreducible k-points) on 4 vCPUs (AMD EPYC), summing to 37 s.", "Together these used 2.2 vCPU-hours."]}}